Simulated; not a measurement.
{"reaction": "MoO2HF → MoO2 + HF", "what": "Reductive elimination of H–F from fluorohydridodioxomolybdenum, in the gas", "about": "Each species is calculated as one uncharged molecule in vacuum, in its lowest form found, whatever its form in a real solid, liquid or vapour. Molecules are chosen to fill series, and some have never been made.", "series": ["Reductive elimination of H–X from MoO2HX, in the gas"], "method": {"program": "The DFT code, in Gaussian basis sets, with all electrons and scalar relativity (X2C).", "structures": "Shapes, conformers and spins were searched with the learned potential OrbMol-v2. The lowest few of each spin were then relaxed in PBE0-D3(BJ), which also gave the harmonic vibrations. That used x2c-TZVPPall on C and H, and the energies' basis on other atoms.", "energies": "Single points on those structures, each with a search for lower electronic states, in x2c-TZVPPall (quadruple zeta from K on) with added diffuse functions, and with no counterpoise correction. Open shells are unrestricted, and so is a singlet where that lowers it. Each species has the spin that is lowest in ωB97M-V, which is the main method. ωB97M(2) is a double hybrid. Its second-order term can fail badly for a partly filled d shell, above all in the first row.", "CCSD(T)": "On restricted Hartree–Fock orbitals, in x2c-TZVPPall, plus MP2's change on going to x2c-QZVPPall with added diffuse functions. Hf to Hg instead have cc-pwCVTZ-PP and cc-pwCVQZ-PP, with core potentials. The valence is correlated, with any shells just under it, and the rest is frozen. It isn't extrapolated to a complete basis.", "thermal_terms": "An ideal gas at 1 bar, of rigid rotors with PBE0-D3(BJ)'s unscaled harmonic vibrations. The entropy of modes under about 100 cm⁻¹ is damped by Grimme's formula. Only one conformer counts, so entropies and free energies of floppy molecules are rough. All the methods share these terms, and the spin–orbit shift.", "charges_and_bond_orders": "Intrinsic charges and spin populations come from the DFT code's own form of intrinsic atomic orbitals, and bond orders are Wiberg–Mayer indices in similar orbitals.", "spin_orbit_coupling": "Its shift is that of self-consistent two-component PBE0, in a triple-zeta basis with spin–orbit core potentials on heavy atoms. A light degenerate radical has its first-order lowering instead, and a free F, Cl or Br atom has its hydride's shift plus that lowering (an atom's from the DFT code's built-in PBE atom)."}, "check_against_measurements": "This reaction counts as unchecked, as the check had too few cases like it. On 16 measured enthalpies of reductive elimination (of H2, CH4, SiH4 or a halogen, mostly from groups 13 and 14), ωB97M-V is off by a mean of 11 kJ/mol (3.7%), and passes the marks that were set beforehand.", "check_of_the_search": "Of 139 random reactions that were searched again, with 2.5 times the effort and other random starts, 0 of 263 species and 2 of 32 saddles came out over 4 kJ/mol lower. The largest fall in a barrier was 41 kJ/mol (13%). The reaction enthalpies moved by a mean of 0.1 kJ/mol (0.04%). That leaves out 1 whose repeat hadn't ended.", "doubts": ["Some of these results are doubtful; see the notes after them."], "products_less_reactants": {"enthalpy_at_298_K_kJ_per_mol": {"ωB97M-V": 302.7, "PBE0-D3(BJ)": 297.3, "r²SCAN-D4": 320.7, "ωB97M(2)": 310.6, "CCSD(T)": 301.4}, "agreement": "The 5 values agree on its sign. They span 23 kJ/mol, or 8% of ωB97M-V's.", "its_parts_kJ_per_mol": {"ωB97M-V electronic energy": 300.7, "spin–orbit shift": -0.5, "PBE0-D3(BJ) zero-point energy": -2.8, "heating to 298 K": 5.2}, "PBE0-D3(BJ)_entropy_at_298_K_J_per_mol_K": 147, "ωB97M-V_Gibbs_energy_at_1_bar_kJ_per_mol": {"298 K": 259, "500 K": 229, "700 K": 200}, "D3(BJ)_dispersion's_part_of_PBE0's_value_kJ_per_mol": 3.5}, "barrier": {"path": "One step, in the reactant's spin, in which a hydrogen moves from the centre to the ligand, which leaves. No other mechanism was searched, and one may be faster. No saddle in the product's spin was searched, nor the crossing to it, so the real rate may be higher or lower by powers of ten.", "search": "It's the lowest found in 16 tries with the learned potential OrbMol-v2, refined in ωB97M-V. It was followed downhill to both sides in ωB97M-V too.", "check_against_measurements": "This reaction counts as unchecked, as the check had too few cases like it. A check on 9 measured activation energies (of β-hydride elimination from alkyls of B, Al and Ga, and of the decay of SiH4, Si2H6 and GeH4) missed its marks, as only 5 gave a saddle in PBE0. With ωB97M-V added for such saddles, 9 of the same cases give one, and ωB97M-V is off by a mean of 10 kJ/mol (6.3%), and most on Si2H6, whose saddle lies under its products. Its changes between like molecules are 83% off, and too few are clear for a verdict.", "notes": ["PBE0-D3(BJ) gave no saddle here that could be followed down to both sides, so for this barrier the structures and vibrations of the saddle and the reactants are ωB97M-V's.", "The saddle is a singlet, and leads to products of that spin or to their complex. Reaching the triplet product needs a change of spin, and a saddle in that spin may lie lower.", "In enthalpy the saddle lies below the separate products, so parting those takes more than this barrier."], "from_the_separate_reactants_to_the_saddle_without_tunnelling": {"enthalpy_at_298_K_kJ_per_mol": {"ωB97M-V": 279.6, "PBE0-D3(BJ)": 278.0, "r²SCAN-D4": 284.5, "ωB97M(2)": 281.4, "CCSD(T)": 272.4}, "agreement": "The 5 values agree on its sign. They span 12 kJ/mol, or 4% of ωB97M-V's.", "its_parts_kJ_per_mol": {"ωB97M-V electronic energy": 285.7, "spin–orbit shift": -0.4, "ωB97M-V zero-point energy": -6.4, "heating to 298 K": 0.7}, "ωB97M-V_entropy_at_298_K_J_per_mol_K": 8, "ωB97M-V_Gibbs_energy_at_1_bar_kJ_per_mol": {"298 K": 277, "500 K": 276, "700 K": 275}, "D3(BJ)_dispersion's_part_of_PBE0's_value_kJ_per_mol": 0.2}, "saddle_in_ωB97M-V_with_PBE0's_charges_and_orders": {"imaginary_wavenumber_cm⁻¹": 742, "breaking": [{"bond": "Mo–H", "length_Å": 1.923, "order": 0.36}, {"bond": "Mo–F", "length_Å": 2.106, "order": 0.35}], "forming": [{"bond": "F–H", "length_Å": 1.082, "order": 0.46}], "moving_hydrogen's_intrinsic_charge_e": 0.34, "centre's_intrinsic_charge_e": 1.19, "atoms_Å": "Mo 0.000 0.000 0.000; O -0.141 -1.525 -0.684; O -1.349 0.449 0.891; H 1.513 -0.021 1.186; F 1.899 0.743 0.525"}}, "rates": {"method": "Transition-state theory for this one path, with no tunnelling or recrossing. It's capped where the step or its reverse would outrun the collisions of hard spheres 5 Å across. No saddle in the product's spin was searched, nor the crossing to it, so the real rate may be higher or lower by powers of ten. It's the forward rate alone, in the high-pressure limit, so a small molecule at a reactor's pressure can be far slower, and a surface far faster. The rates aren't checked against measurements, and an error of 10 kJ/mol changes one 8-fold at 300 °C. The methods share their entropies, whose error can be tenfold too, and isn't in the spread.", "200 °C": {"log10_of_the_rate_per_s": {"ωB97M-V": -17.5, "PBE0-D3(BJ)": -17.3, "r²SCAN-D4": -18.0, "ωB97M(2)": -17.7, "CCSD(T)": -16.7}, "spread_across_methods_in_powers_of_ten": 1.3, "in_ωB97M-V": {"set_by": "the saddle", "ΔH_kJ_per_mol": 279, "log10_of_the_prefactor_of_exp(−ΔH/RT)_per_s": 13.3}}, "300 °C": {"log10_of_the_rate_per_s": {"ωB97M-V": -12.0, "PBE0-D3(BJ)": -11.9, "r²SCAN-D4": -12.5, "ωB97M(2)": -12.2, "CCSD(T)": -11.4}, "spread_across_methods_in_powers_of_ten": 1.1, "in_ωB97M-V": {"set_by": "the saddle", "ΔH_kJ_per_mol": 279, "log10_of_the_prefactor_of_exp(−ΔH/RT)_per_s": 13.4}}, "400 °C": {"log10_of_the_rate_per_s": {"ωB97M-V": -8.2, "PBE0-D3(BJ)": -8.1, "r²SCAN-D4": -8.6, "ωB97M(2)": -8.3, "CCSD(T)": -7.6}, "spread_across_methods_in_powers_of_ten": 0.9, "in_ωB97M-V": {"set_by": "the saddle", "ΔH_kJ_per_mol": 278, "log10_of_the_prefactor_of_exp(−ΔH/RT)_per_s": 13.4}}}, "species": [{"species": "MoO2HF", "name": "fluorohydridodioxomolybdenum", "formula": "HFMoO2", "spin": "singlet", "starts_relaxed": {"by the learned potential": 16, "by DFT, until clearly higher": 3}, "in_PBE0-D3(BJ)": {"bonds_to_the_centre": [{"ligand": "O", "count": 2, "distances_Å": {"Mo–O": 1.662}, "bond_order": 1.9, "relaxed_force_constant_N_per_m": 885, "ligand's_intrinsic_charge_e": -0.49}, {"ligand": "H", "count": 1, "distances_Å": {"Mo–H": 1.709}, "bond_order": 0.77, "relaxed_force_constant_N_per_m": 222, "ligand's_intrinsic_charge_e": -0.22}, {"ligand": "F", "count": 1, "distances_Å": {"Mo–F": 1.842}, "bond_order": 0.7, "relaxed_force_constant_N_per_m": 455, "ligand's_intrinsic_charge_e": -0.49}], "angles_degrees": {"F–Mo–H": [112], "F–Mo–O": [114], "H–Mo–O": [104], "O–Mo–O": [108]}, "centre's_charge_e": {"intrinsic": 1.69, "Bader": 2.52}, "dipole_moment_D": 1.43, "highest_filled_level_eV": -9.93, "orbital_gap_eV": 6.41, "zero_point_energy_kJ_per_mol": 41.2, "entropy_at_298_K_J_per_mol_K": 302, "strongest_harmonic_infrared_bands_[cm⁻¹,km/mol]": [[230, 26], [730, 148], [1043, 232], [1082, 85], [1960, 91]], "atoms_Å": "Mo 0.000 0.000 0.000; O -0.262 -1.257 -1.056; O -1.480 0.582 0.483; H 0.613 -0.765 1.399; F 1.152 1.292 -0.632"}}, {"species": "MoO2", "name": "molybdenum dioxide", "formula": "MoO2", "spin": "triplet", "⟨S²⟩_in_ωB97M-V": 2.006, "spins_tried": ["singlet", "triplet"], "electronic_energies_of_other_low_spins_over_this_one_kJ_per_mol": {"broken-symmetry singlet (a mixture of spins, with ⟨S²⟩ = 0.99 in ωB97M-V)": {"ωB97M-V": 22.9, "PBE0-D3(BJ)": 24.5, "r²SCAN-D4": 19.2, "ωB97M(2)": 23.1}}, "starts_relaxed": {"by the learned potential": 14, "by DFT, until clearly higher": 6}, "in_PBE0-D3(BJ)": {"bonds_to_the_centre": [{"ligand": "O", "count": 2, "distances_Å": {"Mo–O": 1.682}, "bond_order": 1.94, "relaxed_force_constant_N_per_m": 772, "ligand's_intrinsic_charge_e": -0.58}], "angles_degrees": {"O–Mo–O": [115]}, "centre's_charge_e": {"intrinsic": 1.17, "Bader": 1.72}, "centre's_intrinsic_spin_population": 1.92, "dipole_moment_D": 4.49, "highest_filled_level_eV": -6.67, "orbital_gap_eV": 3.11, "zero_point_energy_kJ_per_mol": 13.7, "entropy_at_298_K_J_per_mol_K": 276, "strongest_harmonic_infrared_bands_[cm⁻¹,km/mol]": [[961, 318], [1026, 89]], "atoms_Å": "Mo 0.000 0.000 0.000; O -1.572 -0.449 0.397; O 0.808 -1.058 -1.028"}}, {"species": "HF", "name": "hydrogen fluoride", "formula": "HF", "smiles": "F", "spin": "singlet"}], "notes_on_the_results": {"doubts": ["The DFT code warned of the saddle in ωB97M-V (changed spin), so that method's value is less sure.", "The DFT code warned of the saddle in ωB97M(2) (changed spin), so that method's value is less sure.", "The DFT code warned of the saddle in r²SCAN-D4 (changed spin), so that method's value is less sure.", "CCSD(T) is unsure for MoO2, whose T1 diagnostic is 0.040.", "CCSD(T) is unsure for the saddle, whose T1 diagnostic is 0.040."]}, "run_times": ["search over shapes, conformers and spins, with the learned potential OrbMol-v2, 3 runs (2 to 5 atoms): 10 to 19 s each on 4 vCPUs (AMD EPYC).", "PBE0-D3(BJ) relaxations and vibrations, in the DFT code, 3 runs (2 to 5 atoms): 4 to 287 s each on 4 vCPUs (AMD EPYC).", "single points in four functionals, with PBE0's charges and bond orders, in the DFT code, 6 runs (2 to 5 atoms): 9 to 74 s each on 4 vCPUs (AMD EPYC).", "PBE0 single points without and with spin–orbit coupling, in the DFT code, 5 runs (2 to 5 atoms): 3 to 30 s each on 4 vCPUs (AMD EPYC).", "CCSD(T) in a triple-zeta basis, and MP2 in a quadruple-zeta one, in the DFT code, 3 runs (5 atoms): 12 to 21 s each on 8 vCPUs (AMD EPYC).", "CCSD(T) in a triple-zeta basis, and MP2 in a quadruple-zeta one, in the DFT code, 2 runs (2 to 3 atoms): 3 to 60 s each on 4 vCPUs (AMD EPYC).", "search for the saddle point, with the learned potential OrbMol-v2 (5 atoms): 63 s on 4 vCPUs (AMD EPYC).", "PBE0-D3(BJ) saddle search and vibrations, in the DFT code (5 atoms): 453 s on 4 vCPUs (AMD EPYC).", "ωB97M-V saddle search, relaxations and vibrations, in the DFT code (5 atoms): 465 s on 4 vCPUs (AMD EPYC)."]}